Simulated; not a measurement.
{"formula": "AgC12N2H8Cl", "space_group": "C2", "property": "lattice thermal conductivity", "of": {"temperature_K": 600}, "method": {"name": "the phonons' Boltzmann equation with three-phonon, four-phonon and isotope scattering, and wave-like tunnelling between branches, on forces from r²SCAN+rVV10", "program": "The DFT code, phono3py 4.13 and FourPhonon 1.3, with our own scripts for the force constants", "known_error": "In our tests near 300 K, some in PBEsol, crystals that were too anharmonic for this method or had imaginary modes came out at 0.3 to 4 times the measured value."}, "notes": ["An element's sites are numbered in the order in which the structure lists them.", "Wavevectors q are in the reciprocal axes of the conventional cell.", "The remaining notes are on the crystal's structure and ground state.", "r²SCAN+rVV10 puts Cu's and Ag's filled d levels too high, so such a compound's gap is typically 0.6 to 1.1 eV too narrow, and can close."], "caution": "Some of these results are doubtful; see the notes after them.", "values": {"conductivity_W_per_m_K": null}, "structure": {"cell": {"a": 12.136, "b": 10.078, "c": 4.309, "beta": 108.64}, "sites": [["Ag", "2a", 0, 0.0021, 0], ["C", "4c", 0.0444, 0.4481, 0.9359], ["C", "4c", 0.0478, 0.6923, 0.9346], ["C", "4c", 0.093, 0.5696, 0.8697], ["C", "4c", 0.1775, 0.8098, 0.7527], ["C", "4c", 0.1861, 0.5736, 0.7424], ["C", "4c", 0.2284, 0.6941, 0.6807], ["N", "4c", 0.0918, 0.8095, 0.8802], ["H", "4c", 0.0784, 0.355, 0.8783], ["H", "4c", 0.2078, 0.9071, 0.7074], ["H", "4c", 0.1999, 0.1998, 0.4181], ["H", "4c", 0.2235, 0.4812, 0.6939], ["Cl", "2b", 0, 0.1342, 0.5]], "relaxed_in": "r²SCAN+rVV10", "starting_structure": "a measured one from the Crystallography Open Database"}, "ground_state": {"method": "r²SCAN+rVV10", "program": "dft", "energy_above_hull_meV_per_atom": 221, "magnetic_order": "none"}, "notes_on_the_results": {"notes": ["The conductivity isn't settled, since the calculation gives its phonons a mean width of 18.8% of their frequencies, counting none as over 100%, which is too wide for the method, whose limit is 8%. That width may be the method's error, since the crystal has stiff bonds, with phonons up to 3163 cm⁻¹, and where such bonds swing, as in a molecular ion, this method can overstate four-phonon scattering. Without four-phonon scattering, whose calculated rates are unsure once they are so high, the mean width would be 4.1%. The fitted force constants give no imaginary phonon.", "Much of the heat would pass by tunnelling between modes, which this method overestimates in a crystal of weakly bound layers, chains or molecules. The solution itself came to 2.30 W/(m K), as a mean over directions. That and the figures below may be far off, and count as no values. In our tests, crystals that were too anharmonic mostly came out at 0.4 to 0.9 times their measured conductivities, but CuI at 4 times. The force constants were fitted to the forces in 142 randomly displaced supercells, with Born charges found by perturbation theory with r²SCAN.", "By direction, the solution came to 2.62 W/(m K) along a, 3.64 along b and 1.48 along c, and its principal values are 0.19, 3.08 and 3.64. The lowest lies 23° from the normal to a and b. The lowest isn't settled, since much of it is tunnelling between modes, which this method overestimates across weakly bound layers or chains. The middle principal value, 3.08, may be too high, since 94% of it is tunnelling between modes, which this method overestimates across weakly bound chains or molecules.", "The heat capacity is 2.54 MJ/(m³ K). In displacements as large as classical thermal motion's, the cubic forces are 16% of the harmonic ones. The strongest bonds set that figure, which says little of a loosely held atom. Over all the modes, most of which carry little heat, the phonons' widths are on average 18.8% of their frequencies, and would be 4.1% without four-phonon scattering. Four-phonon collisions make 35% of the scattering of those that carry the heat.", "Half of the heat is carried by phonons below 28 cm⁻¹, and nine tenths below 119, in a spectrum that reaches 3163 and whose widest gap runs from 1638 to 3137. Half is carried by free paths of over 2.7 nm, in modes that hold 0.52% of the heat capacity. Half is carried by phonons that are faster than 1.5 km/s, and half by those that live longer than 1.8 ps. These medians follow whichever modes still carry the heat, so more scattering can raise them.", "By frequency, in steps of 20 cm⁻¹ from zero, the shares of the heat are 30, 35, 9, 5, 4, 5, 3, 1, 1 and 0%, with 5% above 200. By branch, counted from the lowest at each wavevector, the first 6 carry 26, 26, 13, 10, 5 and 4%, and the other 66 together 17%.", "These are the 8 modes with the largest shares of the heat on this mesh of 270 wavevectors, each with its number of equivalent wavevectors, its frequency, speed and lifetime, and their joint share: branch 2 at q = (0, 0, 1/9), ×2, 16 cm⁻¹, 2.4 km/s, 5.9 ps, 6.2%; branch 3 at q = (0, 0, 1/9), ×2, 28 cm⁻¹, 2.7 km/s, 4.5 ps, 6.0%; branch 1 at q = (0, 0, 1/9), ×2, 14 cm⁻¹, 1.9 km/s, 6.7 ps, 4.6%; branch 1 at q = (1/3, 0, 0), ×2, 14 cm⁻¹, 1.5 km/s, 7.1 ps, 2.9%; branch 2 at q = (1/3, 0, 0), ×2, 18 cm⁻¹, 1.9 km/s, 4.2 ps, 2.8%; branch 1 at q = (0, 1/5, 1/9), ×4, 16 cm⁻¹, 1.4 km/s, 4.4 ps, 2.5%; branch 2 at q = (0, 1/5, 0), ×2, 13 cm⁻¹, 1.8 km/s, 6.3 ps, 2.3%; branch 1 at q = (1/3, 1/5, −1/9), ×4, 17 cm⁻¹, 1.3 km/s, 4.5 ps, 2.3%. The modes nearest Γ also stand for the longer waves that the mesh misses, so their shares, and those of the lowest frequencies, depend on the mesh. The four-phonon rates are sampled at random, so the lifetime and share of a mode that is scattered mostly that way can be far off.", "It would be 6% higher without four-phonon scattering, the same with one isotope of each element, and the same by relaxation times, which treat every collision as resisting the flow. Tunnelling between modes gives 94% of it, or 2.2 W/(m K), which is left out of the shares of the heat above. In grains of 100 nm, whose walls scatter every phonon, it is 2.30 W/(m K), or 100% as much. That includes 2.2 W/(m K) of tunnelling, which was calculated again with the walls' scattering added to the modes' widths. Of the heat in those grains, tunnelling aside, half is carried below 29 cm⁻¹ and nine tenths below 121, and the lowest three branches carry 63%. Tunnelling isn't calculated again for the mean values without four-phonon scattering and with one isotope of each element, but is held at 2.2 W/(m K).", "By the fitted force constants, the lowest optical mode at Γ is 33 cm⁻¹, with 65% of its kinetic energy on C (15% on C5 and 15% on C1) and 22% on Ag; and the lowest mode of the waves that double the cell, at q = (1, 0, 1/2), is 25 cm⁻¹, with 79% of its kinetic energy on C (19% on C1 and 18% on C5). Under 40 cm⁻¹ the fit can be off by tens of cm⁻¹, and can hide a weak instability. A mode can be low because its atoms are heavy, so these shares needn't show which atom is held most loosely.", "At 600 K its phonons are strongly damped. Heat then also shifts their frequencies, which is left out, and can change the value by a third or more. The widths and the four-phonon share may be too high, and the conductivity too low, since the crystal has stiff bonds, with phonons up to 3163 cm⁻¹, and where such bonds swing, as in a molecular ion, this method can overstate four-phonon scattering. Hydrogen's zero-point motion is large, and its effect on the force constants is left out. In our test, r²SCAN gave LiH 1.5 times its measured conductivity, and NaH 3 times a pressed pellet's.", "Its harmonic spectrum, by frozen waves, leaves it unsettled whether any mode is imaginary.", "The remaining notes are on the crystal's structure and ground state.", "Its volume ends 6% smaller than in the measured structure from which it began. The calculation leaves out thermal and zero-point expansion."]}, "run_times": {"this_property": ["Drawing of randomly displaced supercells: 4 s on 4 vCPUs (AMD EPYC).", "r²SCAN+rVV10 single point, 146 runs: from 6 s (72 atoms, 2×2×2 k-mesh) to 48 s (120 atoms, 18 k-points) on 16 vCPUs, summing to 37 min.", "r²SCAN DFPT permittivity and Born charges with their ground state (24 atoms, 75 k-points, further k-points of its own for the field's response): 20 s on 16 vCPUs (AMD EPYC).", "phono3py and FourPhonon, phonon Boltzmann transport with three-phonon scattering and randomly sampled four-phonon processes, after a fit of force constants to given forces (24 atoms, 270 three-phonon q-points): 18 min on 16 vCPUs (AMD EPYC).", "Together these used 15 vCPU-hours."]}}